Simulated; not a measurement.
{"formula": "Mg3ZnSe4", "space_group": "P-43m", "property": "large polarons", "method": {"name": "r²SCAN+rVV10, by Fröhlich's model and Feynman's solution of it, from the band masses, the Born charges and the vibrations at Γ, with the response to a field in r²SCAN", "program": "dft", "known_error": "In our tests on six simple semiconductors and halides, the electrons' coupling lay within 20% of the value that follows from measurements in five (listed by Devreese, arXiv:cond-mat/0004497) and was half of it in CuCl (whose measured phonon we took from memory), and holes, edges of d or f bands and compounds of Pb, Bi or Po weren't tested."}, "notes": ["Spin–orbit coupling is left out. Where the edge is made of the p, d or f levels of Se, it can change a mass severalfold, and the other values change with the mass.", "Masses are in electron masses, at the polar phonons' energy from each band edge, and α is the Fröhlich coupling. The model leaves out short-range forces, which can trap a carrier whatever its α.", "The remaining notes are on the crystal's structure and ground state.", "The gap in r²SCAN+rVV10 is typically 20 to 30% too narrow, by our tests."], "structure": {"cell": {"a": 5.857}, "sites": [["Mg", "3c", 0, 0.5, 0.5], ["Zn", "1a", 0, 0, 0], ["Se", "4e", 0.2434, 0.2434, 0.2434]], "relaxed_in": "r²SCAN+rVV10", "starting_structure": "a calculated one from the Alexandria database"}, "values": {"electron_frohlich_coupling": 0.632, "electron_polaron_binding_meV": 24, "electron_polaron_mass_m_e": 0.22, "hole_frohlich_coupling": 1.55, "hole_polaron_binding_meV": 61, "hole_polaron_mass_m_e": 1.6, "mean_longitudinal_polar_phonon_meV": 38}, "ground_state": {"method": "r²SCAN+rVV10", "program": "dft", "energy_above_hull_meV_per_atom": 31, "magnetic_order": "none"}, "notes_on_the_results": {"notes": ["ε∞ is 4.70 and ε₀ is 7.28, and 1/ε∞ − 1/ε₀, as a mean over directions, is 0.0753. The longitudinal polar modes that screen most lie between 25 and 43 meV.", "Electrons, at Γ: the conductivity mass is 0.20, and α uses ⟨√m⟩² = 0.20. Summed over the polar modes, α is 0.63, and with a mean phonon of 38 meV the length √(ħ/2mω) is 22.5 Å. The polaron is bound by 24.5 meV, and its mass is 0.22.", "Holes, at Γ: the conductivity mass is 1.2, and α uses ⟨√m⟩² = 1.2, over 3 bands. Summed over the polar modes, α is 1.55, and with a mean phonon of 38 meV the length √(ħ/2mω) is 9.2 Å. The polaron is bound by 60.6 meV, and its mass is 1.6. With the band's anisotropy, the coupling is taken to add to the polaron's mass as α = 1.71 would in a round band. The bands' mixing, which is left out, would make the polaron heavier. By direction and band, the masses run from about 0.19 to 5.5 or more, so one mass stands for them only roughly."]}, "run_times": {"this_property": ["r²SCAN+rVV10 finite-difference Γ-point phonons with their ground state (8 atoms, 5×5×5 k-mesh): 3.2 min on 4 vCPUs (Intel Xeon Platinum 8259CL).", "r²SCAN DFPT permittivity and Born charges with their ground state (8 atoms, 5×5×5 k-mesh, 5×5×5 k-mesh for the density and further k-points of its own for the field's response): 39 s on 4 vCPUs (Intel Xeon Platinum 8259CL).", "r²SCAN+rVV10 single point with band energies (8 atoms, 54 k-points, bands at 49 k-points): 10 s on 4 vCPUs (AMD EPYC).", "Together these used 16 vCPU-minutes."]}}